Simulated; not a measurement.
{"formula": "MgSn2Se4", "space_group": "C2", "property": "refractive index and optical absorption", "method": {"name": "r²SCAN+rVV10 by independent particles, moved to HSE06's gap, without excitons, local fields, phonons or spin–orbit coupling", "program": "dft", "known_error": "In our tests on 54 crystals with direct gaps over 1.2 eV, it missed the refractive index measured below the gap by 3% on average, while Abbe numbers were about a quarter too high, and absorption near the edge was often only half the measured."}, "notes": ["The onsets share the error of HSE06's gap. In our tests on 150 semiconductors to which it gave 1 to 4 eV, HSE06 missed the measured gap by 0.3 eV on average, and was up to about 1 eV too narrow in ionic ones.", "Coordinates of k are in the reciprocal axes of the conventional cell."], "caution": "The crystal's structure or ground state is in some doubt; see the notes after the results.", "structure": {"cell": {"a": 8.524, "b": 9.192, "c": 6.537, "beta": 126.54}, "sites": [["Mg", "2a", 0, 0, 0], ["Sn", "2a", 0, 0.444, 0], ["Sn", "2b", 0, 0.7532, 0.5], ["Se", "4c", 0.223, 0.6526, 0.9591], ["Se", "4c", 0.2285, 0.8954, 0.4506]], "relaxed_in": "r²SCAN+rVV10", "starting_structure": "a calculated one from the Alexandria database"}, "values": {"refractive_index_at_long_wavelengths": 2.91, "electronic_permittivity": 8.46, "refractive_index_at_589_nm": 3.47, "refractive_index_at_589_nm_by_polarisation": {"at 15° from a": 3.28, "along b": 3.41, "at 21° from c": 3.71}, "birefringence_at_long_wavelengths": 0.138, "birefringence_at_589_nm": 0.435, "abbe_number": null, "onset_of_direct_absorption_at_1_per_μm_eV": 1.54, "onset_above_band_gap_eV": 0.27, "onset_of_direct_absorption_at_10_per_μm_eV": 1.96, "direct_absorption_at_589_nm_per_μm": 14, "efficiency_of_an_ideal_solar_cell_0.5_μm_thick_by_direct_absorption_percent": 24.8}, "ground_state": {"method": "r²SCAN+rVV10", "program": "dft", "energy_above_hull_meV_per_atom": 130, "magnetic_order": "none"}, "notes_on_the_results": {"notes": ["Every transition is moved up by 0.25 eV, which makes the least direct gap 1.45 eV, as in HSE06. The band gap in HSE06 is 1.27 eV, and without phonons nothing is absorbed between the two.", "The transition across r²SCAN+rVV10's least direct gap, at the zone-boundary point k = (0, 1, 0), is weak: its Kane energy 2|p|²/m is 0.94 eV, as a mean over polarisations. The first transition at that point whose mean Kane energy is 1 eV or more lies 1.93 eV higher.", "Some polarisation reaches 1 per μm at 1.47 eV, and at 1.76 eV all of them do, a spread of 0.29 eV. The first polarisation lies at 16° from a and the last nearly perpendicular to the ab plane, 70° apart.", "Up to 8 eV, the mean ε₂, smoothed by 0.1 eV, has peaks of 8.5 at 2.9 eV and 10 at 4.1 eV.", "Light of 589 nm lies above the direct gap, so the index there is the real part of a complex one, which we haven't tested and which can change fast with the wavelength. The mean index doesn't rise from 656 nm to 486, where it is 3.48 and 3.38, so it has no Abbe number.", "Sunlight (AM1.5G) offers 36.9 mA/cm² above the band gap of 1.27 eV, of which a film 500 nm thick on a mirror, with no reflection at its front, absorbs 27.9 by direct transitions. With only the radiative loss of a perfect absorber with that gap, a film's efficiency would be 24.8%.", "The remaining notes are on the crystal's structure and ground state.", "At its size, the gap in r²SCAN+rVV10 is typically 20 to 40% too narrow, by our tests, and can be under half the real one."]}, "run_times": {"this_property": ["HSE06 single point with band energies (7 atoms, 80 k-points, bands at 5 k-points): 24 s on 16 vCPUs (AMD EPYC).", "r²SCAN+rVV10 single point with independent-particle optics (7 atoms, 150 k-points, 88 bands, k·p interpolation between the k-points): 79 s on 4 vCPUs (AMD EPYC).", "r²SCAN+rVV10 single point with independent-particle optics (7 atoms, 150 k-points, 1 k-point for the optics, 12 empty bands): 49 s on 4 vCPUs (AMD EPYC).", "Together these used 15 vCPU-minutes."]}}